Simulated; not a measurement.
{"formula": "Ca2BiF", "space_group": "P2_1/c", "property": "point defect", "of": {"defect": "Bi vacancy"}, "method": {"name": "HSE06 supercell at one k-point, with the atoms held where r²SCAN+rVV10 left them after a search in PBEsol, and corrected for its size", "program": "VASP 6.6.1, with our DFT code for the band gap and the permittivities, our DFT code for the step to the valence-band top, and pydefect 0.10.1 for the correction", "known_error": "Seven anion vacancies' levels were 0.5 eV from measured ones on average. Any check of this hybrid's levels against measurement, here or in the notes, used r²SCAN's step from the supercell's highest filled level to the valence-band top. None was repeated with the hybrid's own step, which is used here. That step is calculated in our DFT code, and is taken to be the same in VASP."}, "notes": ["Charges from +3 to −1 were calculated, in a supercell of 48 atoms whose images lie 9.7 Å apart. There, at one mean-value k-point, away from Γ, VASP relaxed eleven defect structures with PBEsol, and then, with r²SCAN+rVV10, the best at each charge that the defect held. A relaxation stops, often at its first step in the second functional, once it is predicted to gain under 4 meV more in the first or 8 meV in the second, and that gain is counted. One that runs out of steps may have up to 50 meV left. The size correction (after Kumagai and Oba) uses a static permittivity of 13 to 29 by axis.", "The remaining notes are on the crystal's structure and ground state.", "Without spin–orbit coupling, the gap in r²SCAN+rVV10 of a compound of Pb, Bi or Po can be far wider than the real one, as it is in PbTe and Bi₂Te₃.", "With spin–orbit coupling a gap in r²SCAN+rVV10 is usually too narrow, so it needn't be nearer the real one than the gap without."], "structure": {"cell": {"a": 9.001, "b": 6.67, "c": 7.064, "beta": 101.91}, "sites": [["Ca", "4e", 0.0428, 0.2398, 0.3807], ["Ca", "4e", 0.3574, 0.5064, 0.2185], ["Bi", "4e", 0.2821, 0.5113, 0.688], ["F", "4e", 0.0993, 0.0449, 0.6561]], "relaxed_in": "r²SCAN+rVV10", "starting_structure": "a calculated one from the Alexandria database"}, "values": {"host_band_gap_eV": 1.56, "stable_charges": [2, 1, 0], "transition_levels": [{"charges": "+2/+1", "above_valence_band_eV": 0.43, "below_conduction_band_eV": 1.13}, {"charges": "+1/0", "above_valence_band_eV": 1.45, "below_conduction_band_eV": 0.11}]}, "ground_state": {"method": "r²SCAN+rVV10", "program": "our DFT code", "energy_above_hull_meV_per_atom": 18, "magnetic_order": "none"}, "notes_on_the_results": {"notes": ["VASP then ran HSE06 on five of the defect's structures and on the perfect cell, with the atoms held. Those are the states that were stable in r²SCAN or might become so, and the hybrid hasn't tested any other charge. The valence-band top is the perfect cell's highest level, moved by HSE06's own step from its k-point to the true top, and the gap of 1.6 eV is HSE06's by our DFT code. These values leave out spin–orbit coupling, which narrows the ground state's gap by 0.42 eV. The step from the perfect cell's highest filled level to the valence-band top is 0.43 eV, by two HSE06 runs in our DFT code on r²SCAN+rVV10's structures: the perfect supercell at its one k-point, and the crystal's own cell on a k-mesh. Having only one k-point shifts that level, usually downwards through the exact exchange, and counting the step from it cancels that error.", "As the Fermi level rises through the gap, the defect's charge goes from +2 to +1, then 0. (+2/+1) lies 0.43 eV above the valence-band top and 1.13 eV below the conduction-band bottom. (+1/0) lies 1.45 eV above the valence-band top and 0.11 eV below the conduction-band bottom. No negative state was found to be stable in the gap (though the crossing (0/−1) lies only 0.20 eV inside the conduction band).", "At a charge of +2, with one unpaired electron and 52% of the atoms' spin on two Bi and four Ca, its 8 nearest Ca (at first 3.18 to 3.67 Å away) move by up to 0.4 Å outwards, and its 3 nearest F (at first 3.50 to 3.82 Å away) move about 0.1 Å inwards. At a charge of +1, its 8 nearest Ca (at first 3.18 to 3.67 Å away) move by up to 0.3 Å outwards and 0.1 Å inwards, and its 3 nearest F (at first 3.50 to 3.82 Å away) move about 0.05 Å inwards. At a charge of 0, with one unpaired electron and 41% of the atoms' spin on three Ca, its 8 nearest Ca (at first 3.18 to 3.67 Å away) move by up to 0.2 Å outwards and 0.1 Å inwards, and its 3 nearest F (at first 3.50 to 3.82 Å away) move about 0.05 Å inwards."]}, "run_times": {"this_property": ["Our DFT code, r²SCAN single point (16 atoms, 24 k-points): 14 s on 4 vCPUs (AMD EPYC).", "Our DFT code, r²SCAN single point (16 atoms, 90 k-points): 11 s on 16 vCPUs (AMD EPYC).", "Our DFT code, r²SCAN single point with band energies (16 atoms, 24 k-points, bands at 74 k-points): 17 s on 16 vCPUs (AMD EPYC).", "Our DFT code, r²SCAN single point with band energies, 3 runs (16 atoms): from 17 s (24 k-points, bands at 10 k-points) to 24 s (24 k-points, bands at 22 k-points) on 4 vCPUs (AMD EPYC), summing to 62 s.", "Our DFT code, HSE06 single point with band energies (16 atoms, 40 k-points, bands at 2 k-points): 2.1 min on 32 vCPUs (AMD EPYC).", "Our DFT code, r²SCAN DFPT Γ-point phonons, permittivity and Born charges with their ground state (16 atoms, 36 k-points, 100-point k-mesh for the density and further k-points of its own for the field's response): 2.0 min on 16 vCPUs (AMD EPYC).", "pydefect, finite-size charge corrections, 17 runs: 2 to 3 s each on 4 vCPUs, summing to 41 s.", "Our DFT code, HSE06 single point of the perfect supercell for the step to the valence-band top (48 atoms, 1 k-point): 32 s on 16 vCPUs (Intel Xeon).", "Our DFT code, HSE06 single point with band edges for the step to the valence-band top (16 atoms, 48 k-points): 61 s on 16 vCPUs (Intel Xeon).", "Its runs, timed or not, include those on the perfect crystal, and the semilocal search for the defect's structures."]}}